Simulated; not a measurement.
{"formula": "Ba2Sc2Sb2P", "space_group": "I4/mmm", "property": "orbital make-up of the electronic states", "method": {"name": "r²SCAN+rVV10, with Löwdin's projections of the states", "program": "our DFT code", "known_error": "In our tests on 61 crystals, our DFT code and VASP agreed within 0.05 eV on a centre and 1 point on a share nine times in ten, but another choice of orbitals often changes a share by 10 to 60% of itself, and typically moves a centre by 0.1 eV, or by 0.3 for an early metal's d and 0.7 for a metal's p."}, "notes": ["Our DFT code projects the states on free atoms' orbitals, made orthogonal by Löwdin's method, and our own script averages over energy, so counts and shares are approximate.", "A shell's centre is the mean energy of the middle 80% of its filled states, over all its element's atoms, and its marks are the means around their 10% and 90% points. Its count includes its share of the bonds, so a formally empty shell has one too.", "Energies are from the Fermi level, and states are counted down to −17 eV. A shell may have gaps between its marks, so its centre is a mean and needn't be a level. Weight in a distant band can pull a mark far out, and the centre too.", "Densities of states are of both spins, and are converged to about 5%, except beside narrow peaks and in dips. Those at the Fermi level are averaged over about 0.1 eV, so beside a steep edge they take in its tail.", "The rest of the states lies in shells that aren't named, such as most elements' outer s, or in no orbital, as between the atoms. Most metals' empty p shells aren't projected on, so their neighbours' counts and shares take in part of that weight.", "The empty d shell of Ba is projected on for the shares, and not for the counts.", "The d shells of Ba and Sc are wide enough to take in part of the neighbours' states, so their weight in the filled states and at the Fermi level can be too high.", "These states are calculated without spin–orbit coupling, which would split Ba 5p and Sb 5p."], "values": {"filled_shells": {"Ba 5p": {"electrons_per_atom": 6.0, "centre_eV": -14.58, "lower_mark_eV": -14.8, "upper_mark_eV": -14.2}, "Sc 3d": {"electrons_per_atom": 1.8, "centre_eV": -2.8, "lower_mark_eV": null, "upper_mark_eV": -0.5}, "Sb 5s": {"electrons_per_atom": 1.7, "centre_eV": -9.51, "lower_mark_eV": -9.7, "upper_mark_eV": -8.8}, "Sb 5p": {"electrons_per_atom": 4.5, "centre_eV": -2.69, "lower_mark_eV": -4.1, "upper_mark_eV": -1.7}, "P 3p": {"electrons_per_atom": 4.3, "centre_eV": -3.61, "lower_mark_eV": -4.9, "upper_mark_eV": -2.1}}, "states_at_the_fermi_level_per_eV_per_atom": 0.81, "mean_states_per_eV_per_atom_in_ranges_from_the_fermi_level": {"−1.5 to 0 eV": 0.16, "−0.3 to 0 eV": 0.37, "0 to 0.3 eV": 1.32, "0 to 1.5 eV": 1.09}, "shares_at_the_fermi_level_percent": {"Sc 3d": 50, "Ba 5d": 37, "Sb 5p": 3, "P 3p": 2, "the rest": 7}, "states_at_the_fermi_level_per_eV_per_atom_of_its_element": {"Ba 5d": 1.06, "Sc 3d": 1.42, "Sb 5s": 0.01, "Sb 5p": 0.088, "P 3p": 0.098}}, "structure": {"cell": {"a": 4.961, "c": 17.604}, "sites": [["Ba", "4e", 0, 0, 0.1742], ["Sc", "4c", 0, 0.5, 0], ["Sb", "4e", 0, 0, 0.3834], ["P", "2a", 0, 0, 0]], "relaxed_in": "r²SCAN+rVV10", "starting_structure": "a calculated one from the Alexandria database"}, "ground_state": {"method": "r²SCAN+rVV10", "program": "our DFT code", "energy_above_hull_meV_per_atom": 45, "magnetic_order": "none"}, "notes_on_the_results": {"notes": ["Part of Sc 3d lies far down, among the s bands, which pull its lower mark down to −7.3 eV, so that isn't given as a value.", "Within 1.5 eV of the Fermi level the density of states, per eV and atom and averaged over about 0.1 eV, is highest (1.49) at +0.25 eV. It stays above half of that from −0.03 to +0.93 eV. Within 1.5 eV of the Fermi level it is lowest (0.019) at −0.70 eV."]}, "run_times": {"this_property": ["Our DFT code, r²SCAN+rVV10 single point with density of states, 2 runs (7 atoms, 8×8×8 k-mesh, 14×14×14 k-mesh for the density of states): 19 to 23 s each on 16 vCPUs (AMD EPYC).", "Of these, the runs added for the analysis of the shells (methods run: r²SCAN+rVV10) used 6.1 vCPU-minutes.", "Of these, the runs added for the analysis of the Fermi level (methods run: r²SCAN+rVV10) used 5.1 vCPU-minutes.", "A calculation may also rest on runs that weren't added for it."]}}